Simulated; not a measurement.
{"formula": "Na5BiO5", "space_group": "C2/m", "property": "relaxed structure and formation energy", "method": {"name": "r²SCAN", "program": "dft", "known_error": "On oxides and halides in our tests, it missed measured formation enthalpies by 0.07 eV per atom and volumes by 1% on average. Its competing phases and elements may have used any of our builds. Put on one zero, their energies agreed within 0.13 meV per atom in nine of ten, but about one magnetic run in fifty ended in another state."}, "notes": ["A learned potential took the relaxation's first steps, and DFT finished it. No distortion of lower symmetry was looked for, except any that an order of spins or orbitals brings, so the crystal may be unstable against one.", "The values with spin–orbit coupling rest on a further run, with no atom moved. All the others leave it out. In our tests on four compounds of Pb, formation energies lay 0.12 eV per atom below measured enthalpies on average without the coupling, and 0.03 below with it.", "The hull is built from a list of measured and predicted phases of these elements, in the same method. Most of those were relaxed by a learned potential and then loosely by DFT, which in a few left the potential's cell as it was.", "Without spin–orbit coupling, which lowers free atoms of Tl, Pb, Bi and Po, the cohesive energy is too high.", "A label such as Na1 counts that element's sites, in the structure's order.", "The formation energy is relative to bcc Na, rhombohedral Bi and O₂ molecules.", "Our list of phases has no other structure of this formula, so none was compared.", "The relaxed crystal is itself among the listed phases, one from the Materials Project.", "The gap in r²SCAN is typically 20 to 30% too narrow, by our tests."], "structure": {"cell": {"a": 10.842, "b": 4.522, "c": 6.501, "beta": 108.67}, "sites": [["Na", "2a", 0, 0, 0], ["Na", "4i", 0.3024, 0, 0.1735], ["Na", "4i", 0.321, 0, 0.6431], ["Bi", "2c", 0, 0, 0.5], ["O", "2d", 0, 0.5, 0.5], ["O", "4i", 0.1383, 0, 0.3378], ["O", "4i", 0.1495, 0, 0.8048]], "relaxed_in": "r²SCAN", "before_relaxation": {"source": "a calculated one from the Materials Project", "space_group": "C2/m", "cell": {"a": 10.838, "b": 4.513, "c": 6.496, "beta": 108.63}, "sites": [["Na", "2a", 0, 0, 0], ["Na", "4i", 0.3023, 0, 0.1727], ["Na", "4i", 0.3205, 0, 0.6436], ["Bi", "2c", 0, 0, 0.5], ["O", "2d", 0, 0.5, 0.5], ["O", "4i", 0.1394, 0, 0.3363], ["O", "4i", 0.1503, 0, 0.8068]]}}, "values": {"formation_energy_eV_per_atom": -1.508, "energy_above_hull_meV_per_atom": 0, "cohesive_energy_eV_per_atom": 3.5, "band_gap_eV": 1.54, "gap_is_direct": false, "least_direct_gap_eV": 1.64, "density_g_per_cm3": 4.44, "volume_Å3_per_atom": 13.73, "magnetic_order": "none", "formation_energy_with_spin_orbit_eV_per_atom": -1.467, "band_gap_with_spin_orbit_eV": 1.56, "least_direct_gap_with_spin_orbit_eV": 1.67, "dimensions_of_bonding": 3, "is_polar": false, "nearest_neighbours_Å": {"Bi–O": 2.09, "Na–O": 2.23}, "neighbours": {"Na1": "4 O (2 at 2.23 and 2 at 2.36 Å) [NaO₄ square, angles 80 to 100°]", "Na2": "5 O at 2.31 to 2.49 Å [NaO₅ square pyramid]", "Na3": "5 O (2 at 2.30, 1 at 2.31 and 2 at 2.41 Å) [distorted NaO₅ square pyramid]", "Bi": "6 O (2 at 2.09, 2 at 2.12 and 2 at 2.26 Å) [BiO₆ octahedron]", "O1": "2 Bi at 2.26 Å and 4 Na (2 at 2.41 and 2 at 2.49 Å)", "O2 and O3": "1 Bi at 2.09 to 2.12 Å and 5 Na at 2.23 to 2.44 Å"}, "shortest_distances_of_other_pairs_Å": {"Na–Na": 2.99, "Na–Bi": 3.25}, "lowest_mixture_of_other_formulas": [{"formula": "Na7BiO6", "space_group": "C2/m", "share_of_atoms": 0.636, "formation_energy_eV_per_atom": -1.461, "structure_is_by_analogy": true}, {"formula": "Na3BiO4", "space_group": "P2/c", "share_of_atoms": 0.364, "formation_energy_eV_per_atom": -1.527, "structure_is_from": "the Materials Project"}], "energy_above_that_mixture_meV_per_atom": -23}, "notes_on_the_results": {"notes": ["Through its 4 O, Na1 shares edges with 2 Na and 2 Bi, and corners with 12 Na (Na–O–Na 96 to 174°). Through its 5 O, Na2 shares edges with 6 Na and 2 Bi, and corners with 7 Na (Na–O–Na 93 to 180°) and 2 Bi. Through its 5 O, Na3 shares edges with 5 Na and 3 Bi, and corners with 9 Na (Na–O–Na 93 to 180°). Through its 6 O, Bi shares edges with 12 Na, and corners with 4 Na and 2 Bi (Bi–O–Bi 180°).", "No moments survive from a start with parallel spins.", "The band gap is indirect, from the zone-boundary point k = (0.5, 0.5, −0.5) to Γ. The least direct gap lies at Γ. Here k is in the reciprocal axes of the conventional cell."]}, "run_times": {"relaxation_and_ground_state": ["r²SCAN single point, 3 runs (11 atoms): from 6 s (36 k-points) to 15 s (240 k-points) on 4 vCPUs, summing to 28 s.", "r²SCAN relaxation (11 atoms, 60 k-points, 5 steps): 12 s on 4 vCPUs (AMD EPYC).", "r²SCAN single point with band energies, 2 runs (11 atoms, 60 k-points): 9 s (bands at 138 k-points) and 14 s (bands at 27 k-points) on 4 vCPUs (Intel Xeon).", "r²SCAN+SOC single point with band energies (11 atoms, 36 k-points, bands at 12 k-points): 14 s on 4 vCPUs (Intel Xeon 6975P-C).", "Together these used 5.1 vCPU-minutes."]}}